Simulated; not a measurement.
{"formula": "Cu2SnSeS2", "space_group": "Cmc2_1", "property": "Seebeck coefficient against doping and temperature", "of": {"carriers": "holes"}, "method": {"name": "Boltzmann equation at a constant relaxation time, on r²SCAN's bands with spin–orbit coupling", "program": "The DFT code and BoltzTraP2 26.3.1", "known_error": "In our tests on six undoped semimetals at 300 K, it had the wrong sign in four, and missed the measured coefficients by 9 to 177 μV/K. In later tests with the DFT code on ScAs and WSi₂, whose bands overlap by over 1 eV, it had the right signs, and missed their small coefficients by up to 7 μV/K. In our tests on 18 doped crystals with gaps under 1 eV in r²SCAN, it missed 76 measured coefficients by 24 μV/K in the median, and nine in ten by under 100."}, "notes": ["BoltzTraP2 interpolated the bands from 160 k-points that symmetry leaves distinct, and misses further points near the edges by about 2 meV.", "The undoped values hang on the gap, and the coefficient above all on the assumption that electrons and holes have the same relaxation time.", "Each mass is that of one parabolic band with as many holes and the same conductivity or Seebeck coefficient. Those are of the holes alone, and count the undoped crystal's own among them.", "The values without an axis are for grains of all orientations side by side.", "While one sign of carrier conducts, the coefficient depends on how the relaxation time changes with energy, and not on its length. The second set of values has scattering in proportion to the density of states, which in doped crystals missed measurements by more, nearly always falling short, and sometimes had the wrong sign.", "Doping only moves the Fermi level in the static crystal's bands, which is crude at 10²¹ per cm³. Phonon drag and polarons are left out, and whether the crystal can be so doped or so heated isn't calculated.", "The remaining notes are on the crystal's structure and ground state.", "r²SCAN puts Cu's and Ag's filled d levels too high, so such a compound's gap is typically 0.6 to 1.1 eV too narrow, and can close."], "caution": "Some of these results are doubtful; see the notes after them.", "values": {"net_doping_per_cm3": [1e+18, 1e+19, 1e+20, 1e+21], "seebeck_coefficient_microvolt_per_K": {"300 K": [-50, 90, 179, 65], "600 K": [-53, -11, 202, 120], "900 K": [-61, -44, 113, 155]}, "seebeck_coefficient_with_scattering_by_density_of_states_microvolt_per_K": {"300 K": [-61, -114, -136, 11], "600 K": [-34, -47, -122, -24], "900 K": [-25, -30, -70, -97]}, "seebeck_coefficient_by_axis_microvolt_per_K": {"a": {"300 K": [-84, 59, 186, 37], "600 K": [-103, -74, 156, 89], "900 K": [-150, -140, -6, 125]}, "b": {"300 K": [-32, 103, 161, 63], "600 K": [-40, 3, 194, 113], "900 K": [-55, -38, 113, 143]}, "c": {"300 K": [-54, 88, 196, 73], "600 K": [-38, 7, 223, 132], "900 K": [-14, 4, 158, 169]}}, "conductivity_over_relaxation_time_1e18_per_ohm_m_s": {"300 K": [0.68, 0.6, 2.7, 21], "600 K": [1.9, 1.8, 2.8, 20], "900 K": [3.8, 3.7, 3.9, 18]}, "conductivity_over_relaxation_time_by_axis_1e18_per_ohm_m_s": {"a": {"300 K": [0.37, 0.28, 1.2, 8.7], "600 K": [1.3, 1.1, 1.3, 7.3], "900 K": [2.7, 2.5, 2.0, 6.4]}, "b": {"300 K": [0.83, 0.79, 3.5, 24], "600 K": [2.1, 2.0, 3.3, 22], "900 K": [4.1, 4.0, 4.3, 20]}, "c": {"300 K": [0.85, 0.72, 3.3, 32], "600 K": [2.4, 2.2, 3.8, 31], "900 K": [4.7, 4.6, 5.3, 29]}}, "undoped_seebeck_coefficient_microvolt_per_K": {"300 K": -61, "600 K": -57, "900 K": -63}, "undoped_seebeck_coefficient_with_scattering_by_density_of_states_microvolt_per_K": {"300 K": -53, "600 K": -32, "900 K": -25}, "undoped_seebeck_coefficient_by_axis_microvolt_per_K": {"a": {"300 K": -92, "600 K": -106, "900 K": -151}, "b": {"300 K": -44, "600 K": -45, "900 K": -57}, "c": {"300 K": -63, "600 K": -43, "900 K": -17}}, "undoped_conductivity_over_relaxation_time_1e18_per_ohm_m_s": {"300 K": 0.73, "600 K": 2.0, "900 K": 3.8}, "undoped_conductivity_over_relaxation_time_by_axis_1e18_per_ohm_m_s": {"a": {"300 K": 0.41, "600 K": 1.3, "900 K": 2.7}, "b": {"300 K": 0.88, "600 K": 2.2, "900 K": 4.1}, "c": {"300 K": 0.92, "600 K": 2.5, "900 K": 4.7}}, "undoped_carriers_of_each_sign_per_cm3": {"300 K": 2.3e+18, "600 K": 1.1e+19, "900 K": 4e+19}, "fermi_level_below_the_valence_band_top_eV": {"300 K": [-0.07, -0.04, 0.04, 0.18], "600 K": [-0.14, -0.11, -0.02, 0.16], "900 K": [-0.17, -0.16, -0.08, 0.12]}, "conductivity_mass_in_electron_masses": {"300 K": [1.0, 1.0, 1.1, 1.3], "600 K": [1.2, 1.2, 1.2, 1.4], "900 K": [1.4, 1.4, 1.4, 1.5]}, "seebeck_mass_in_electron_masses": {"300 K": [1.7, 1.7, 1.8, 2.2], "600 K": [2.0, 2.0, 2.0, 2.3], "900 K": [2.1, 2.1, 2.1, 2.2]}, "highest_power_factor_over_relaxation_time_1e10_W_per_m_K2_s": {"300 K": 10, "600 K": 29, "900 K": 44}, "doping_at_that_power_factor_per_cm3": {"300 K": 3e+20, "600 K": 9e+20, "900 K": 1e+21}, "seebeck_coefficient_at_that_power_factor_microvolt_per_K": {"300 K": 120, "600 K": 124, "900 K": 155}, "gap_of_these_bands_eV": 0.01}, "structure": {"cell": {"a": 11.633, "b": 6.73, "c": 6.45}, "sites": [["Cu", "8b", 0.1802, 0.1549, 0], ["Sn", "4a", 0, 0.3101, 0.4665], ["Se", "4a", 0, 0.3096, 0.8744], ["S", "8b", 0.1775, 0.1559, 0.3555]], "relaxed_in": "r²SCAN", "starting_structure": "a calculated one from the Alexandria database"}, "ground_state": {"method": "r²SCAN", "program": "dft", "energy_above_hull_meV_per_atom": 31, "magnetic_order": "none"}, "notes_on_the_results": {"notes": ["The undoped crystal's own electrons and holes change the coefficient by 10 μV/K or more up to 10¹⁹ per cm³ at 300 K, up to 10²⁰ at 600 K and up to 10²⁰ at 900 K, and the second set's often at heavier doping and lower temperature too. Those values, of which some even have their sign reversed, hang on the gap, and on giving electrons and holes the same relaxation time. r²SCAN usually makes a gap too narrow. HSE06 gives these bands a gap of 0.60 eV.", "The bands have a gap of 0.01 eV, against a gap or overlap of under 0.05 eV without spin–orbit coupling. A narrow gap or an overlap can change much with the method, and these results with it.", "Within 0.3 eV of their top, the valence bands have maxima at Γ (one valley) and at a point near k = (0.1, 0, 0) (2 valleys, 0.03 eV lower). Here k is in the reciprocal axes of the conventional cell. Valleys with a barrier of under 15 meV between them count as one.", "If the real crystal has a gap, even HSE06 may leave it too narrow or closed, since the structure was relaxed without one, which can move the bonds that set it.", "The highest power factor is sought among the dopings of 10¹⁷ to 10²¹ per cm³ that give the coefficient the carriers' own sign, and leave the Fermi level within 0.5 eV of the gap. At 900 K it is still rising at one of those limits."]}, "run_times": {"this_property": ["r²SCAN+SOC single point with band energies, 4 runs (12 atoms, 192 k-points): from 55 s (bands at 25 k-points) to 1.8 min (bands at 103 k-points) on 16 vCPUs (AMD EPYC), summing to 4.9 min.", "BoltzTraP2, band interpolation and Boltzmann transport (12 atoms, 14 bands, 160 irreducible k-points): 12 s on 4 vCPUs (AMD EPYC).", "BoltzTraP2, band interpolation and search for valleys (12 atoms, 14 bands, 160 irreducible k-points): 8 s on 4 vCPUs (AMD EPYC).", "Together these used 79 vCPU-minutes."]}}